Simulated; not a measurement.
{"formula": "C14H12N2O4", "space_group": "P-1", "property": "orbital make-up of the electronic states", "method": {"name": "r²SCAN+rVV10, with Löwdin's projections of the states", "program": "our DFT code", "known_error": "In our tests on 61 crystals, our DFT code and VASP agreed within 0.05 eV on a centre and 1 point on a share nine times in ten, but another choice of orbitals often changes a share by 10 to 60% of itself, and typically moves a centre by 0.1 eV, or by 0.3 for an early metal's d and 0.7 for a metal's p."}, "notes": ["Our DFT code projects the states on free atoms' orbitals, made orthogonal by Löwdin's method, and our own script averages over energy, so counts and shares are approximate.", "A shell's centre is the mean energy of the middle 80% of its filled states, over all its element's atoms, and its marks are the means around their 10% and 90% points. Its count includes its share of the bonds, so a formally empty shell has one too.", "What a shell has below the lowest energy that is counted, as in the 2s bands of N, O and F, is left out, so its count can be short.", "Energies are from the valence-band top, and states are counted down to −12 eV. A shell may have gaps between its marks, so its centre is a mean and needn't be a level. Weight in a distant band can pull a mark far out, and the centre too.", "The shares of the highest filled and the lowest empty state are means over any states that are degenerate with them. Those within 0.3 eV can differ, since a flatter band nearby can outweigh that state.", "The rest of the states lies in shells that aren't named, such as most elements' outer s, or in no orbital, as between the atoms.", "The remaining notes are on the crystal's structure and ground state.", "In a crystal of molecules, the gap in r²SCAN+rVV10 was typically 35 to 45% narrower than by G₀W₀ in our tests."], "structure": {"cell": {"a": 3.745, "b": 8.785, "c": 9.513, "alpha": 108.91, "beta": 94.84, "gamma": 99.5}, "sites": [["C", "2i", 0.0572, 0.4972, 0.2109], ["C", "2i", 0.2217, 0.4302, 0.306], ["C", "2i", 0.237, 0.0551, 0.8459], ["C", "2i", 0.246, 0.758, 0.3829], ["C", "2i", 0.4109, 0.5331, 0.4471], ["C", "2i", 0.4162, 0.9656, 0.9293], ["C", "2i", 0.4207, 0.7012, 0.484], ["H", "2i", 0.0925, 0.5807, 0.8985], ["H", "2i", 0.1311, 0.2659, 0.8483], ["H", "2i", 0.1939, 0.2981, 0.2704], ["H", "2i", 0.2419, 0.8873, 0.4093], ["H", "2i", 0.3988, 0.8363, 0.8684], ["H", "2i", 0.4374, 0.2097, 0.4104], ["O", "2i", 0.063, 0.9806, 0.72], ["O", "2i", 0.2746, 0.2135, 0.9168], ["N", "2i", 0.0678, 0.6586, 0.2483]], "relaxed_in": "r²SCAN+rVV10", "starting_structure": "a measured one from the Crystallography Open Database"}, "values": {"filled_shells": {"C 2p": {"electrons_per_atom": 2.7, "centre_eV": -4.61, "lower_mark_eV": -9.5, "upper_mark_eV": -0.7}, "H 1s": {"electrons_per_atom": 0.7, "centre_eV": -5.63, "lower_mark_eV": -9.7, "upper_mark_eV": -2.6}, "O 2p": {"electrons_per_atom": 4.7, "centre_eV": -3.14, "lower_mark_eV": -7.5, "upper_mark_eV": -0.3}, "N 2p": {"electrons_per_atom": 3.6, "centre_eV": -3.81, "lower_mark_eV": -9.5, "upper_mark_eV": -0.6}}, "shares_within_0.3_eV_of_the_valence_band_top_percent": {"O 2p": 56, "C 2p": 39, "N 2p": 2, "the rest": 2}, "shares_within_0.3_eV_of_the_conduction_band_bottom_percent": {"C 2p": 69, "N 2p": 14, "O 2p": 13, "the rest": 3}, "shares_of_the_highest_filled_state_percent": {"O 2p": 56, "C 2p": 41, "the rest": 2}, "shares_of_the_lowest_empty_state_percent": {"C 2p": 70, "O 2p": 23, "N 2p": 3, "the rest": 4}}, "ground_state": {"method": "r²SCAN+rVV10", "program": "our DFT code", "energy_above_hull_meV_per_atom": 216, "magnetic_order": "none"}, "notes_on_the_results": {"notes": ["The remaining notes are on the crystal's structure and ground state.", "Its volume ends 6% smaller than in the measured structure from which it began. The calculation leaves out thermal and zero-point expansion."]}, "run_times": {"this_property": ["Our DFT code, r²SCAN+rVV10 single point with density of states (32 atoms, 63 k-points, 735-point k-mesh for the density of states): 66 s on 16 vCPUs (AMD EPYC)."]}}